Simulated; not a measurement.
{"formula": "MgRh2SnO6", "space_group": "R3", "property": "relaxed structure and formation energy", "method": {"name": "r²SCAN", "program": "our DFT code", "known_error": "On oxides and halides in our tests, it missed measured formation enthalpies by 0.07 eV per atom and volumes by 1% on average. Its competing phases and elements may have used one too. Put on one zero, their energies agreed within 0.13 meV per atom in nine of ten, but about one magnetic run in fifty ended in another state."}, "notes": ["A learned potential took the relaxation's first steps, and DFT finished it. No distortion of lower symmetry was looked for, except any that an order of spins or orbitals brings, so the crystal may be unstable against one.", "The values with spin–orbit coupling rest on a further run, with no atom moved. All the others leave it out.", "The hull is built from a list of measured and predicted phases of these elements, in the same method. Most of those were relaxed by a learned potential and then loosely by DFT, which in a few left the potential's cell as it was.", "In our tests the cohesive energies of 22 transition metals missed by 0.4 eV per atom on average, and a compound carries its elements' errors in proportion.", "A label such as Rh1 counts that element's sites, in the structure's order.", "The formation energy is relative to hcp Mg, fcc Rh, grey Sn and O₂ molecules.", "Our list of phases has no other structure of this formula, so none was compared.", "In our tests on compounds of Rh, Ir, Pd, Pt or Au with oxygen or a halogen, the gap in r²SCAN was typically 30 to 50% narrower than HSE06's, which may itself be too wide."], "values": {"formation_energy_eV_per_atom": -1.589, "energy_above_hull_meV_per_atom": 19, "cohesive_energy_eV_per_atom": 4.88, "band_gap_eV": 1.58, "gap_is_direct": false, "least_direct_gap_eV": 1.6, "density_g_per_cm3": 6.78, "volume_Å3_per_atom": 10.89, "magnetic_order": "none", "formation_energy_with_spin_orbit_eV_per_atom": -1.589, "band_gap_with_spin_orbit_eV": 1.53, "least_direct_gap_with_spin_orbit_eV": 1.58, "dimensions_of_bonding": 3, "is_polar": true, "nearest_neighbours_Å": {"Mg–O": 2.03, "Sn–O": 2.03, "Rh–O": 2.06}, "neighbours": {"Mg": "6 O (3 at 2.03 and 3 at 2.15 Å) [MgO₆ octahedron, angles 78 to 104°]", "Rh1": "6 O at 2.06 Å [RhO₆ octahedron, angles 82 to 100°]", "Rh2": "6 O at 2.06 Å [RhO₆ octahedron, angles 82 to 99°]", "Sn": "6 O (3 at 2.03 and 3 at 2.13 Å) [SnO₆ octahedron, angles 79 to 104°]", "O1": "1 Mg at 2.03 Å, 2 Rh at 2.06 Å and 1 Sn at 2.13 Å", "O2": "1 Sn at 2.03 Å, 2 Rh at 2.06 Å and 1 Mg at 2.15 Å"}, "shortest_distances_of_other_pairs_Å": {"Rh–Sn": 2.81, "Mg–Rh": 2.82, "Mg–Sn": 3.79, "Rh–Rh": 3.79}, "lowest_mixture_of_other_formulas": [{"formula": "MgRh2O4", "space_group": "Fd-3m", "share_of_atoms": 0.7, "formation_energy_eV_per_atom": -1.496, "structure_is_from": "the Materials Project"}, {"formula": "SnO2", "space_group": "P4_2/mnm", "share_of_atoms": 0.3, "formation_energy_eV_per_atom": -1.869, "structure_is_from": "the Materials Project"}], "energy_above_that_mixture_meV_per_atom": 19}, "structure": {"cell": {"a": 5.208, "c": 13.91}, "sites": [["Mg", "3a", 0, 0, 0], ["Rh", "3a", 0, 0, 0.2031], ["Rh", "3a", 0, 0, 0.7028], ["Sn", "3a", 0, 0, 0.5009], ["O", "9b", 0.0363, 0.6701, 0.2721], ["O", "9b", 0.0356, 0.3656, 0.7731]], "relaxed_in": "r²SCAN", "before_relaxation": {"source": "a calculated one from the Alexandria database", "space_group": "R3", "cell": {"a": 5.282, "c": 14.08}, "sites": [["Mg", "3a", 0, 0, 0], ["Rh", "3a", 0, 0, 0.2039], ["Rh", "3a", 0, 0, 0.7033], ["Sn", "3a", 0, 0, 0.5007], ["O", "9b", 0.0361, 0.67, 0.2722], ["O", "9b", 0.0373, 0.367, 0.7727]]}}, "repeats": [{"of": "relaxation and ground state", "report": ["VASP relaxed MgRh₂SnO₆ again in r²SCAN, from our DFT code's structure but with its own starting spins, with VASP's own PAW files and energies of the elements. Our DFT code's values are in brackets.", "It has space group R3, with a = 5.208 Å (5.208 Å), c = 13.903 Å (13.910 Å), and no atom shifted by more than 0.003 Å within the cell.", "Formation energy: −1.599 eV per atom (−1.589).", "Volume: 10.89 Å³ per atom (10.89).", "Gap: 1.58 eV (1.58)."], "run_times": {"this_calculation": ["The learned potential PET-OMat, finite-difference Hessian to precondition DFT's relaxation (10 atoms): 13 s on 4 vCPUs (AMD EPYC)."]}}], "notes_on_the_results": {"notes": ["No moments survive from a start with parallel spins.", "The band gap is indirect, from a point near k = (0.55, −0.37, 1.1) to the zone-boundary point k = (0, 0.5, 1). At their nearest, the two edges' k-points lie 0.23 Å⁻¹ apart. The least direct gap lies at the zone-boundary point k = (0, 0.5, 1). Here k is in the reciprocal axes of the conventional cell."]}, "run_times": {"relaxation_and_ground_state": ["The learned potential PET-MAD, first guess at the structure, which DFT may not use (10 atoms): 16 s on 4 vCPUs (AMD EPYC).", "Our DFT code, r²SCAN single point, 3 runs (10 atoms): from 8 s (4×4×4 k-mesh) to 16 s (7×7×7 k-mesh) on 4 vCPUs (AMD EPYC), summing to 38 s.", "Our DFT code, r²SCAN relaxation (10 atoms, 98 k-points, 5 steps): 12 s on 4 vCPUs (AMD EPYC).", "Our DFT code, r²SCAN single point with band energies, 3 runs (10 atoms, 98 k-points): from 7 s (bands at 15 k-points) to 17 s (bands at 92 k-points) on 4 vCPUs (AMD EPYC), summing to 32 s.", "Our DFT code, r²SCAN+SOC single point with band energies (10 atoms, 4×4×4 k-mesh, bands at 10 k-points): 18 s on 4 vCPUs (AMD EPYC).", "Together these used 7.7 vCPU-minutes."]}}